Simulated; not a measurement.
{"material": "amorphous Y₁O₀.₉₁N₀.₃₉ on GaN", "family": "amorphous insulators on GaN and silicon carbide", "design": {"channel": "GaN", "host": "Y", "guest": null, "share": 0.1, "nitrogen": 0.3}, "what": "one periodic stack of amorphous Y₁O₀.₉₁N₀.₃₉ and GaN(0001), with two interfaces", "formula": "Ga120Y46H18N140O48", "method": "Quenched from the melt with the learned potential PET-MAD, and partly relaxed in r²SCAN with the channel's inner planes held. The barriers use this stack's line-up, HSE06 edges for the channel, and dielectric-dependent PBE0 edges for the vibrating glass. The channel is two mirrored halves, whose backs are capped with hydrogen and face each other across a gap.", "check_against_measurements": {"summary": "Barriers for holes were compared with 18 photoemission values from three groups, mostly of simple oxides on GaN. A change of insulator within one group's values was 0.63 eV off, against 1.03 eV for predicting no change, but among the metal oxides alone it was hardly better than predicting no change. Barriers for electrons failed the same check (1.6 eV off, no better than no change), and oxynitrides, the interface's own dipole and the other properties are unchecked.", "properties": {"barrier for holes": {"bar": "missed, with an error in a change of 0.63 eV, where 0.5 was allowed and predicting no change gives 1.03", "least_change_taken_as_resolved": "0.65 eV"}}, "failed": {"barrier for electrons": "an error in a change of 1.63 eV, against a bar of 0.50 and 1.60 for predicting no change"}}, "known_limit": "Against 12 measured cases on GaN and SiC, ten of this method's conduction edges were within about 0.8 eV, as often high as low. MgO's was about 3 eV too low, and that of an oxide of Al and Ti 1.5 eV too high. So a change in the barrier for electrons between insulators was no better than predicting none.", "caveats": ["By our own rule, a cell is partly crystallised if its cations' strongest Bragg peak is over half a perfect crystal's. Glassy ones have 0.15 to 0.4 of it, and some lie between.", "The hybrid's gaps of these glasses can miss those of real films by about 2 eV either way. Silica's is 9.9 eV against a measured 8.9 (Afanas'ev and Stesmans, 2000), and MgO's barriers on GaN are 2.3 eV for holes and 0.1 for electrons, against a measured 1.2 and 2.8 (Supardan and colleagues, 2019)."], "quench_ps": 13.8, "partly_crystallised": false, "strongest_bragg_peak_of_the_cations": 0.303, "barriers_ev": {"electrons": 0.79, "holes": -0.504}, "r2scan_gap_at_one_k_point_ev": 1.004, "largest_force_left_ev_angstrom": 0.051, "structure_from_learned_potential": {"lattice_angstrom": [[9.567, 5.524, 0.0], [-9.567, 5.524, 0.0], [0.0, 0.0, 48.639]], "sites_fractional": [["Ga", 0.0011, 0.4979, 0.5746], ["Ga", 0.169, 0.831, 0.5685], ["Ga", 0.0132, 0.0071, 0.5822], ["Ga", 0.1646, 0.3346, 0.5782], ["Ga", 0.3385, 0.6856, 0.5798], ["Ga", 0.3428, 0.1618, 0.5771], ["Ga", 0.4821, 0.4867, 0.5748], ["Ga", 0.6711, 0.8233, 0.579], ["Ga", 0.5242, 0.0044, 0.578], ["Ga", 0.672, 0.3473, 0.576], ["Ga", 0.8384, 0.6682, 0.5772], ["Ga", 0.8111, 0.1524, 0.5775], ["N", 0.1685, 0.6648, 0.5618], ["N", 0.3438, 0.9952, 0.5641], ["N", 0.1764, 0.1707, 0.5653], ["N", 0.3255, 0.5079, 0.5644], ["N", 0.5117, 0.8353, 0.564], ["N", 0.4997, 0.33, 0.5625], ["N", 0.6629, 0.6554, 0.5644], ["N", 0.8377, 0.9953, 0.5662], ["N", 0.6655, 0.1781, 0.5616], ["N", 0.8389, 0.5056, 0.5626], ["N", 0.0037, 0.8386, 0.564], ["N", 0.9906, 0.322, 0.5648], ["Ga", 0.1675, 0.6646, 0.522], ["Ga", 0.3372, 0.0019, 0.5228], ["Ga", 0.1675, 0.167, 0.5246], ["Ga", 0.3314, 0.5013, 0.524], ["Ga", 0.5015, 0.8332, 0.5239], ["Ga", 0.5004, 0.3328, 0.5229], ["Ga", 0.6659, 0.6655, 0.5239], ["Ga", 0.8341, 0.9991, 0.5249], ["Ga", 0.6668, 0.1683, 0.5225], ["Ga", 0.8335, 0.5005, 0.5229], ["Ga", 0.9981, 0.8345, 0.5231], ["Ga", 0.9983, 0.3304, 0.524], ["N", 0.0, 0.5, 0.5103], ["N", 0.1667, 0.8333, 0.5103], ["N", 0.0, 0.0, 0.5103], ["N", 0.1667, 0.3333, 0.5103], ["N", 0.3333, 0.6667, 0.5103], ["N", 0.3333, 0.1667, 0.5103], ["N", 0.5, 0.5, 0.5103], ["N", 0.6667, 0.8333, 0.5103], ["N", 0.5, 0.0, 0.5103], ["N", 0.6667, 0.3333, 0.5103], ["N", 0.8333, 0.6667, 0.5103], ["N", 0.8333, 0.1667, 0.5103], ["Ga", 0.0, 0.5, 0.4701], ["Ga", 0.1667, 0.8333, 0.4701], ["Ga", 0.0, 0.0, 0.4701], ["Ga", 0.1667, 0.3333, 0.4701], ["Ga", 0.3333, 0.6667, 0.4701], ["Ga", 0.3333, 0.1667, 0.4701], ["Ga", 0.5, 0.5, 0.4701], ["Ga", 0.6667, 0.8333, 0.4701], ["Ga", 0.5, 0.0, 0.4701], ["Ga", 0.6667, 0.3333, 0.4701], ["Ga", 0.8333, 0.6667, 0.4701], ["Ga", 0.8333, 0.1667, 0.4701], ["N", 0.1667, 0.6667, 0.4569], ["N", 0.3333, 1.0, 0.4569], ["N", 0.1667, 0.1667, 0.4569], ["N", 0.3333, 0.5, 0.4569], ["N", 0.5, 0.8333, 0.4569], ["N", 0.5, 0.3333, 0.4569], ["N", 0.6667, 0.6667, 0.4569], ["N", 0.8333, 1.0, 0.4569], ["N", 0.6667, 0.1667, 0.4569], ["N", 0.8333, 0.5, 0.4569], ["N", 0.0, 0.8333, 0.4569], ["N", 1.0, 0.3333, 0.4569], ["Ga", 0.1667, 0.6667, 0.4167], ["Ga", 0.3333, 1.0, 0.4167], ["Ga", 0.1667, 0.1667, 0.4167], ["Ga", 0.3333, 0.5, 0.4167], ["Ga", 0.5, 0.8333, 0.4167], ["Ga", 0.5, 0.3333, 0.4167], ["Ga", 0.6667, 0.6667, 0.4167], ["Ga", 0.8333, 1.0, 0.4167], ["Ga", 0.6667, 0.1667, 0.4167], ["Ga", 0.8333, 0.5, 0.4167], ["Ga", 0.0, 0.8333, 0.4167], ["Ga", 1.0, 0.3333, 0.4167], ["N", 0.0, 0.5, 0.4035], ["N", 0.1667, 0.8333, 0.4035], ["N", 0.0, 0.0, 0.4035], ["N", 0.1667, 0.3333, 0.4035], ["N", 0.3333, 0.6667, 0.4035], ["N", 0.3333, 0.1667, 0.4035], ["N", 0.5, 0.5, 0.4035], ["N", 0.6667, 0.8333, 0.4035], ["N", 0.5, 0.0, 0.4035], ["N", 0.6667, 0.3333, 0.4035], ["N", 0.8333, 0.6667, 0.4035], ["N", 0.8333, 0.1667, 0.4035], ["Ga", 0.0, 0.5, 0.3633], ["Ga", 0.1667, 0.8333, 0.3633], ["Ga", 0.0, 0.0, 0.3633], ["Ga", 0.1667, 0.3333, 0.3633], ["Ga", 0.3333, 0.6667, 0.3633], ["Ga", 0.3333, 0.1667, 0.3633], ["Ga", 0.5, 0.5, 0.3633], ["Ga", 0.6667, 0.8333, 0.3633], ["Ga", 0.5, 0.0, 0.3633], ["Ga", 0.6667, 0.3333, 0.3633], ["Ga", 0.8333, 0.6667, 0.3633], ["Ga", 0.8333, 0.1667, 0.3633], ["N", 0.1667, 0.6667, 0.3501], ["N", 0.3333, 1.0, 0.3501], ["N", 0.1667, 0.1667, 0.3501], ["N", 0.3333, 0.5, 0.3501], ["N", 0.5, 0.8333, 0.3501], ["N", 0.5, 0.3333, 0.3501], ["N", 0.6667, 0.6667, 0.3501], ["N", 0.8333, 1.0, 0.3501], ["N", 0.6667, 0.1667, 0.3501], ["N", 0.8333, 0.5, 0.3501], ["N", 0.0, 0.8333, 0.3501], ["N", 1.0, 0.3333, 0.3501], ["H", 0.3333, 1.0, 0.3291], ["H", 0.1667, 0.1667, 0.3291], ["H", 0.3333, 0.5, 0.3291], ["H", 0.5, 0.8333, 0.3291], ["H", 0.6667, 0.6667, 0.3291], ["H", 0.6667, 0.1667, 0.3291], ["H", 0.8333, 0.5, 0.3291], ["H", 0.0, 0.8333, 0.3291], ["H", 1.0, 0.3333, 0.3291], ["Ga", 0.9941, 0.5005, 0.9975], ["Ga", 0.1715, 0.8308, 0.0082], ["Ga", 0.9894, 0.9791, 0.9998], ["Ga", 0.1616, 0.3365, 0.9993], ["Ga", 0.3449, 0.6695, 0.9945], ["Ga", 0.3238, 0.1657, 0.9998], ["Ga", 0.504, 0.495, 0.9963], ["Ga", 0.6692, 0.8345, 0.0047], ["Ga", 0.4997, 0.0085, 0.0], ["Ga", 0.6676, 0.3331, 0.0029], ["Ga", 0.8407, 0.6934, 0.003], ["Ga", 0.827, 0.1555, 0.9964], ["N", 0.1708, 0.6615, 0.0111], ["N", 0.3321, 0.0031, 0.0142], ["N", 0.1534, 0.1612, 0.0117], ["N", 0.3373, 0.5003, 0.0113], ["N", 0.5013, 0.8387, 0.0121], ["N", 0.4956, 0.3282, 0.0133], ["N", 0.6607, 0.6646, 0.0145], ["N", 0.8355, 0.9989, 0.0144], ["N", 0.6693, 0.1663, 0.0139], ["N", 0.8341, 0.5132, 0.0121], ["N", 0.0122, 0.837, 0.0179], ["N", 0.9904, 0.3317, 0.0115], ["Ga", 0.1673, 0.6628, 0.0532], ["Ga", 0.3351, 0.0028, 0.0545], ["Ga", 0.1645, 0.166, 0.0526], ["Ga", 0.3348, 0.5003, 0.0518], ["Ga", 0.4988, 0.8335, 0.0531], ["Ga", 0.4992, 0.3334, 0.0532], ["Ga", 0.6645, 0.6647, 0.0543], ["Ga", 0.8346, 0.0016, 0.0541], ["Ga", 0.6679, 0.1662, 0.0535], ["Ga", 0.8343, 0.502, 0.0531], ["Ga", 0.0005, 0.8343, 0.0565], ["Ga", 0.9979, 0.3322, 0.0522], ["N", 0.0, 0.5, 0.0666], ["N", 0.1667, 0.8333, 0.0666], ["N", 0.0, 0.0, 0.0666], ["N", 0.1667, 0.3333, 0.0666], ["N", 0.3333, 0.6667, 0.0666], ["N", 0.3333, 0.1667, 0.0666], ["N", 0.5, 0.5, 0.0666], ["N", 0.6667, 0.8333, 0.0666], ["N", 0.5, 0.0, 0.0666], ["N", 0.6667, 0.3333, 0.0666], ["N", 0.8333, 0.6667, 0.0666], ["N", 0.8333, 0.1667, 0.0666], ["Ga", 0.0, 0.5, 0.1068], ["Ga", 0.1667, 0.8333, 0.1068], ["Ga", 0.0, 0.0, 0.1068], ["Ga", 0.1667, 0.3333, 0.1068], ["Ga", 0.3333, 0.6667, 0.1068], ["Ga", 0.3333, 0.1667, 0.1068], ["Ga", 0.5, 0.5, 0.1068], ["Ga", 0.6667, 0.8333, 0.1068], ["Ga", 0.5, 0.0, 0.1068], ["Ga", 0.6667, 0.3333, 0.1068], ["Ga", 0.8333, 0.6667, 0.1068], ["Ga", 0.8333, 0.1667, 0.1068], ["N", 0.1667, 0.6667, 0.12], ["N", 0.3333, 1.0, 0.12], ["N", 0.1667, 0.1667, 0.12], ["N", 0.3333, 0.5, 0.12], ["N", 0.5, 0.8333, 0.12], ["N", 0.5, 0.3333, 0.12], ["N", 0.6667, 0.6667, 0.12], ["N", 0.8333, 1.0, 0.12], ["N", 0.6667, 0.1667, 0.12], ["N", 0.8333, 0.5, 0.12], ["N", 0.0, 0.8333, 0.12], ["N", 1.0, 0.3333, 0.12], ["Ga", 0.1667, 0.6667, 0.1602], ["Ga", 0.3333, 1.0, 0.1602], ["Ga", 0.1667, 0.1667, 0.1602], ["Ga", 0.3333, 0.5, 0.1602], ["Ga", 0.5, 0.8333, 0.1602], ["Ga", 0.5, 0.3333, 0.1602], ["Ga", 0.6667, 0.6667, 0.1602], ["Ga", 0.8333, 1.0, 0.1602], ["Ga", 0.6667, 0.1667, 0.1602], ["Ga", 0.8333, 0.5, 0.1602], ["Ga", 0.0, 0.8333, 0.1602], ["Ga", 1.0, 0.3333, 0.1602], ["N", 0.0, 0.5, 0.1734], ["N", 0.1667, 0.8333, 0.1734], ["N", 0.0, 0.0, 0.1734], ["N", 0.1667, 0.3333, 0.1734], ["N", 0.3333, 0.6667, 0.1734], ["N", 0.3333, 0.1667, 0.1734], ["N", 0.5, 0.5, 0.1734], ["N", 0.6667, 0.8333, 0.1734], ["N", 0.5, 0.0, 0.1734], ["N", 0.6667, 0.3333, 0.1734], ["N", 0.8333, 0.6667, 0.1734], ["N", 0.8333, 0.1667, 0.1734], ["Ga", 0.0, 0.5, 0.2136], ["Ga", 0.1667, 0.8333, 0.2136], ["Ga", 0.0, 0.0, 0.2136], ["Ga", 0.1667, 0.3333, 0.2136], ["Ga", 0.3333, 0.6667, 0.2136], ["Ga", 0.3333, 0.1667, 0.2136], ["Ga", 0.5, 0.5, 0.2136], ["Ga", 0.6667, 0.8333, 0.2136], ["Ga", 0.5, 0.0, 0.2136], ["Ga", 0.6667, 0.3333, 0.2136], ["Ga", 0.8333, 0.6667, 0.2136], ["Ga", 0.8333, 0.1667, 0.2136], ["N", 0.1667, 0.6667, 0.2267], ["N", 0.3333, 1.0, 0.2267], ["N", 0.1667, 0.1667, 0.2267], ["N", 0.3333, 0.5, 0.2267], ["N", 0.5, 0.8333, 0.2267], ["N", 0.5, 0.3333, 0.2267], ["N", 0.6667, 0.6667, 0.2267], ["N", 0.8333, 1.0, 0.2267], ["N", 0.6667, 0.1667, 0.2267], ["N", 0.8333, 0.5, 0.2267], ["N", 0.0, 0.8333, 0.2267], ["N", 1.0, 0.3333, 0.2267], ["H", 0.3333, 1.0, 0.2477], ["H", 0.1667, 0.1667, 0.2477], ["H", 0.3333, 0.5, 0.2477], ["H", 0.5, 0.8333, 0.2477], ["H", 0.6667, 0.6667, 0.2477], ["H", 0.6667, 0.1667, 0.2477], ["H", 0.8333, 0.5, 0.2477], ["H", 0.0, 0.8333, 0.2477], ["H", 1.0, 0.3333, 0.2477], ["N", 0.3388, 0.753, 0.6168], ["Y", 0.1528, 0.4087, 0.8276], ["Y", 0.7438, 0.9262, 0.7028], ["O", 0.7218, 0.4367, 0.914], ["Y", 0.5333, 0.473, 0.8177], ["O", 0.7677, 0.6092, 0.6669], ["O", 0.4545, 0.8423, 0.8939], ["Y", 0.163, 0.8097, 0.8425], ["O", 0.2765, 0.0837, 0.6707], ["O", 0.8442, 0.6724, 0.6149], ["Y", 0.5021, 0.6221, 0.9321], ["O", 0.9439, 0.7172, 0.7491], ["N", 0.9218, 0.297, 0.8402], ["O", 0.448, 0.9761, 0.6573], ["Y", 0.4383, 0.1075, 0.8117], ["O", 0.231, 0.6458, 0.8394], ["O", 0.7922, 0.9836, 0.658], ["O", 0.9447, 0.13, 0.7119], ["O", 0.6749, 0.8292, 0.925], ["Y", 0.6239, 0.4429, 0.6971], ["Y", 0.0959, 0.3529, 0.6947], ["O", 0.1121, 0.0664, 0.7545], ["N", 0.8662, 0.9335, 0.806], ["N", 0.8824, 0.818, 0.9704], ["Y", 0.3804, 0.7602, 0.7986], ["O", 0.7993, 0.997, 0.8636], ["Y", 0.7791, 0.4772, 0.7539], ["O", 0.6738, 0.1843, 0.798], ["O", 0.3828, 0.2398, 0.9039], ["Y", 0.5766, 0.1814, 0.6337], ["O", 0.1533, 0.2296, 0.851], ["Y", 0.9333, 0.1776, 0.6377], ["N", 0.5413, 0.2438, 0.7335], ["N", 0.1992, 0.9352, 0.8062], ["Y", 0.2648, 0.2323, 0.6378], ["O", 0.3285, 0.0043, 0.86], ["Y", 0.1346, 0.0992, 0.8004], ["O", 0.1882, 0.6622, 0.7732], ["O", 0.7495, 0.9212, 0.7497], ["Y", 0.9669, 0.2025, 0.8766], ["O", 0.1447, 0.3362, 0.6166], ["O", 0.9987, 0.3497, 0.9099], ["N", 0.8821, 0.3112, 0.7474], ["Y", 0.609, 0.5532, 0.6327], ["O", 0.6163, 0.1347, 0.9136], ["Y", 0.4042, 0.3343, 0.7523], ["O", 0.0619, 0.1015, 0.9093], ["Y", 0.1187, 0.0667, 0.7032], ["N", 0.5824, 0.2929, 0.8462], ["Y", 0.5763, 0.4124, 0.8816], ["Y", 0.7793, 0.5548, 0.95], ["Y", 0.4313, 0.0619, 0.6978], ["O", 0.2042, 0.9102, 0.7165], ["O", 0.0723, 0.7226, 0.659], ["O", 0.1154, 0.2115, 0.6689], ["Y", 0.1674, 0.529, 0.935], ["O", 0.4212, 0.9513, 0.7727], ["O", 0.0271, 0.8713, 0.8641], ["Y", 0.1997, 0.09, 0.8755], ["O", 0.4008, 0.5778, 0.8129], ["O", 0.31, 0.4794, 0.9111], ["Y", 0.4258, 0.5726, 0.7012], ["O", 0.9774, 0.5119, 0.9589], ["O", 0.6571, 0.7667, 0.6171], ["N", 0.5544, 0.4934, 0.9588], ["N", 0.7964, 0.0957, 0.9588], ["N", 0.9327, 0.3477, 0.6639], ["Y", 0.5472, 0.9287, 0.936], ["Y", 0.7621, 0.0574, 0.8214], ["Y", 0.8197, 0.2845, 0.9353], ["Y", 0.8208, 0.8193, 0.8481], ["O", 0.3695, 0.1246, 0.6146], ["O", 0.4242, 0.4215, 0.6108], ["N", 0.7462, 0.546, 0.7979], ["Y", 0.8805, 0.8481, 0.6441], ["O", 0.6277, 0.0464, 0.7109], ["Y", 0.5306, 0.0397, 0.872], ["O", 0.5611, 0.7665, 0.6812], ["Y", 0.1789, 0.8581, 0.7618], ["O", 0.2516, 0.5526, 0.678], ["Y", 0.4542, 0.7096, 0.8591], ["N", 0.0467, 0.0241, 0.6208], ["O", 0.6808, 0.388, 0.6152], ["Y", 0.7891, 0.27, 0.7008], ["N", 0.6032, 0.5446, 0.7376], ["Y", 0.5007, 0.2214, 0.9412], ["O", 0.4737, 0.034, 0.9637], ["O", 0.8408, 0.4931, 0.7089], ["Y", 0.7859, 0.757, 0.7701], ["Y", 0.7786, 0.3737, 0.8228], ["O", 0.0173, 0.5176, 0.6116], ["O", 0.3058, 0.1749, 0.9623], ["Y", 0.5612, 0.8681, 0.6413], ["Y", 0.193, 0.5419, 0.6358], ["O", 0.1554, 0.3639, 0.9619], ["Y", 0.8753, 0.9632, 0.9388], ["N", 0.5262, 0.9102, 0.8332], ["N", 0.375, 0.2624, 0.7969], ["Y", 0.9847, 0.7195, 0.7011], ["O", 0.4635, 0.4468, 0.67], ["N", 0.2486, 0.4032, 0.7312], ["O", 0.9324, 0.879, 0.6914], ["N", 0.6808, 0.0754, 0.6112], ["Y", 0.2467, 0.9014, 0.6382], ["Y", 0.1158, 0.4505, 0.759], ["Y", 0.8842, 0.5188, 0.6427], ["O", 0.6137, 0.2594, 0.6753], ["O", 0.0906, 0.2911, 0.7894], ["O", 0.6953, 0.3351, 0.9654], ["Y", 0.2352, 0.2745, 0.932], ["Y", 0.9394, 0.1241, 0.7555], ["N", 0.3763, 0.6955, 0.9562], ["Y", 0.6165, 0.111, 0.7543], ["N", 0.6017, 0.6109, 0.8604]]}, "structure_after_r2scan": {"lattice_angstrom": [[9.567, 5.524, 0.0], [-9.567, 5.524, 0.0], [0.0, 0.0, 48.639]], "sites_fractional": [["Ga", 0.0002, 0.4983, 0.5753], ["Ga", 0.169, 0.829, 0.5697], ["Ga", 0.0142, 0.0017, 0.5831], ["Ga", 0.1611, 0.33, 0.5777], ["Ga", 0.3403, 0.6811, 0.5788], ["Ga", 0.3415, 0.1628, 0.5778], ["Ga", 0.4797, 0.4857, 0.5742], ["Ga", 0.6691, 0.823, 0.5796], ["Ga", 0.5231, 0.0025, 0.5784], ["Ga", 0.6703, 0.3452, 0.5764], ["Ga", 0.8355, 0.666, 0.5772], ["Ga", 0.8093, 0.1509, 0.5777], ["N", 0.1682, 0.6634, 0.5619], ["N", 0.3426, 0.9953, 0.5648], ["N", 0.174, 0.1675, 0.5654], ["N", 0.3221, 0.5027, 0.5634], ["N", 0.5123, 0.8356, 0.5635], ["N", 0.4987, 0.3293, 0.5626], ["N", 0.6606, 0.6548, 0.5643], ["N", 0.838, 0.9945, 0.5667], ["N", 0.6642, 0.1769, 0.5615], ["N", 0.8373, 0.5037, 0.5628], ["N", 0.0026, 0.8346, 0.564], ["N", 0.9886, 0.3219, 0.5649], ["Ga", 0.1673, 0.6647, 0.5223], ["Ga", 0.3372, 0.0017, 0.5235], ["Ga", 0.1671, 0.1664, 0.5248], ["Ga", 0.3309, 0.5006, 0.5237], ["Ga", 0.502, 0.8337, 0.5239], ["Ga", 0.5003, 0.3325, 0.5231], ["Ga", 0.6657, 0.6657, 0.5241], ["Ga", 0.8343, 0.9987, 0.5254], ["Ga", 0.6667, 0.1684, 0.5227], ["Ga", 0.8334, 0.5003, 0.5232], ["Ga", 0.9983, 0.8341, 0.5234], ["Ga", 0.9978, 0.3306, 0.5243], ["N", 0.0, 0.5, 0.5103], ["N", 0.1667, 0.8333, 0.5103], ["N", 0.0, 0.0, 0.5103], ["N", 0.1667, 0.3333, 0.5103], ["N", 0.3333, 0.6667, 0.5103], ["N", 0.3333, 0.1667, 0.5103], ["N", 0.5, 0.5, 0.5103], ["N", 0.6667, 0.8333, 0.5103], ["N", 0.5, 0.0, 0.5103], ["N", 0.6667, 0.3333, 0.5103], ["N", 0.8333, 0.6667, 0.5103], ["N", 0.8333, 0.1667, 0.5103], ["Ga", 0.0, 0.5, 0.4701], ["Ga", 0.1667, 0.8333, 0.4701], ["Ga", 0.0, 0.0, 0.4701], ["Ga", 0.1667, 0.3333, 0.4701], ["Ga", 0.3333, 0.6667, 0.4701], ["Ga", 0.3333, 0.1667, 0.4701], ["Ga", 0.5, 0.5, 0.4701], ["Ga", 0.6667, 0.8333, 0.4701], ["Ga", 0.5, 0.0, 0.4701], ["Ga", 0.6667, 0.3333, 0.4701], ["Ga", 0.8333, 0.6667, 0.4701], ["Ga", 0.8333, 0.1667, 0.4701], ["N", 0.1667, 0.6667, 0.4569], ["N", 0.3333, 1.0, 0.4569], ["N", 0.1667, 0.1667, 0.4569], ["N", 0.3333, 0.5, 0.4569], ["N", 0.5, 0.8333, 0.4569], ["N", 0.5, 0.3333, 0.4569], ["N", 0.6667, 0.6667, 0.4569], ["N", 0.8333, 1.0, 0.4569], ["N", 0.6667, 0.1667, 0.4569], ["N", 0.8333, 0.5, 0.4569], ["N", 0.0, 0.8333, 0.4569], ["N", 1.0, 0.3333, 0.4569], ["Ga", 0.1667, 0.6667, 0.4167], ["Ga", 0.3333, 1.0, 0.4167], ["Ga", 0.1667, 0.1667, 0.4167], ["Ga", 0.3333, 0.5, 0.4167], ["Ga", 0.5, 0.8333, 0.4167], ["Ga", 0.5, 0.3333, 0.4167], ["Ga", 0.6667, 0.6667, 0.4167], ["Ga", 0.8333, 1.0, 0.4167], ["Ga", 0.6667, 0.1667, 0.4167], ["Ga", 0.8333, 0.5, 0.4167], ["Ga", 0.0, 0.8333, 0.4167], ["Ga", 1.0, 0.3333, 0.4167], ["N", 0.0, 0.5, 0.4035], ["N", 0.1667, 0.8333, 0.4035], ["N", 0.0, 0.0, 0.4035], ["N", 0.1667, 0.3333, 0.4035], ["N", 0.3333, 0.6667, 0.4035], ["N", 0.3333, 0.1667, 0.4035], ["N", 0.5, 0.5, 0.4035], ["N", 0.6667, 0.8333, 0.4035], ["N", 0.5, 0.0, 0.4035], ["N", 0.6667, 0.3333, 0.4035], ["N", 0.8333, 0.6667, 0.4035], ["N", 0.8333, 0.1667, 0.4035], ["Ga", 0.0, 0.5, 0.3633], ["Ga", 0.1667, 0.8333, 0.3633], ["Ga", 0.0, 0.0, 0.3633], ["Ga", 0.1667, 0.3333, 0.3633], ["Ga", 0.3333, 0.6667, 0.3633], ["Ga", 0.3333, 0.1667, 0.3633], ["Ga", 0.5, 0.5, 0.3633], ["Ga", 0.6667, 0.8333, 0.3633], ["Ga", 0.5, 0.0, 0.3633], ["Ga", 0.6667, 0.3333, 0.3633], ["Ga", 0.8333, 0.6667, 0.3633], ["Ga", 0.8333, 0.1667, 0.3633], ["N", 0.1667, 0.6667, 0.3501], ["N", 0.3333, 1.0, 0.3501], ["N", 0.1667, 0.1667, 0.3501], ["N", 0.3333, 0.5, 0.3501], ["N", 0.5, 0.8333, 0.3501], ["N", 0.5, 0.3333, 0.3501], ["N", 0.6667, 0.6667, 0.3501], ["N", 0.8333, 1.0, 0.3501], ["N", 0.6667, 0.1667, 0.3501], ["N", 0.8333, 0.5, 0.3501], ["N", 0.0, 0.8333, 0.3501], ["N", 1.0, 0.3333, 0.3501], ["H", 0.3333, 1.0, 0.3291], ["H", 0.1667, 0.1667, 0.3291], ["H", 0.3333, 0.5, 0.3291], ["H", 0.5, 0.8333, 0.3291], ["H", 0.6667, 0.6667, 0.3291], ["H", 0.6667, 0.1667, 0.3291], ["H", 0.8333, 0.5, 0.3291], ["H", 0.0, 0.8333, 0.3291], ["H", 1.0, 0.3333, 0.3291], ["Ga", 0.994, 0.5021, 0.9975], ["Ga", 0.1716, 0.8326, 0.0075], ["Ga", 0.9904, 0.9814, 0.9996], ["Ga", 0.1621, 0.3391, 0.999], ["Ga", 0.3464, 0.6711, 0.9944], ["Ga", 0.3239, 0.1674, 0.9993], ["Ga", 0.5043, 0.4965, 0.9952], ["Ga", 0.6688, 0.8362, 0.0042], ["Ga", 0.4993, 0.0097, 0.0001], ["Ga", 0.6678, 0.3337, 0.0025], ["Ga", 0.842, 0.6954, 0.0024], ["Ga", 0.8276, 0.1564, 0.9962], ["N", 0.1709, 0.6634, 0.011], ["N", 0.3318, 0.0049, 0.0141], ["N", 0.1544, 0.1637, 0.0115], ["N", 0.3383, 0.5016, 0.0112], ["N", 0.5016, 0.8404, 0.0123], ["N", 0.4963, 0.3298, 0.0128], ["N", 0.6618, 0.6663, 0.0139], ["N", 0.8358, 0.9996, 0.0143], ["N", 0.6699, 0.1676, 0.0138], ["N", 0.8338, 0.5141, 0.012], ["N", 0.0123, 0.8385, 0.0178], ["N", 0.991, 0.3336, 0.0115], ["Ga", 0.1674, 0.6632, 0.0529], ["Ga", 0.3349, 0.0029, 0.0542], ["Ga", 0.1644, 0.1663, 0.0524], ["Ga", 0.3351, 0.5005, 0.0516], ["Ga", 0.4989, 0.8337, 0.053], ["Ga", 0.4991, 0.3337, 0.0528], ["Ga", 0.6643, 0.6648, 0.0538], ["Ga", 0.8345, 0.0016, 0.0539], ["Ga", 0.6681, 0.1664, 0.0533], ["Ga", 0.8342, 0.5023, 0.0529], ["Ga", 0.0005, 0.8344, 0.0563], ["Ga", 0.9979, 0.3324, 0.052], ["N", 0.0, 0.5, 0.0666], ["N", 0.1667, 0.8333, 0.0666], ["N", 0.0, 0.0, 0.0666], ["N", 0.1667, 0.3333, 0.0666], ["N", 0.3333, 0.6667, 0.0666], ["N", 0.3333, 0.1667, 0.0666], ["N", 0.5, 0.5, 0.0666], ["N", 0.6667, 0.8333, 0.0666], ["N", 0.5, 0.0, 0.0666], ["N", 0.6667, 0.3333, 0.0666], ["N", 0.8333, 0.6667, 0.0666], ["N", 0.8333, 0.1667, 0.0666], ["Ga", 0.0, 0.5, 0.1068], ["Ga", 0.1667, 0.8333, 0.1068], ["Ga", 0.0, 0.0, 0.1068], ["Ga", 0.1667, 0.3333, 0.1068], ["Ga", 0.3333, 0.6667, 0.1068], ["Ga", 0.3333, 0.1667, 0.1068], ["Ga", 0.5, 0.5, 0.1068], ["Ga", 0.6667, 0.8333, 0.1068], ["Ga", 0.5, 0.0, 0.1068], ["Ga", 0.6667, 0.3333, 0.1068], ["Ga", 0.8333, 0.6667, 0.1068], ["Ga", 0.8333, 0.1667, 0.1068], ["N", 0.1667, 0.6667, 0.12], ["N", 0.3333, 1.0, 0.12], ["N", 0.1667, 0.1667, 0.12], ["N", 0.3333, 0.5, 0.12], ["N", 0.5, 0.8333, 0.12], ["N", 0.5, 0.3333, 0.12], ["N", 0.6667, 0.6667, 0.12], ["N", 0.8333, 1.0, 0.12], ["N", 0.6667, 0.1667, 0.12], ["N", 0.8333, 0.5, 0.12], ["N", 0.0, 0.8333, 0.12], ["N", 1.0, 0.3333, 0.12], ["Ga", 0.1667, 0.6667, 0.1602], ["Ga", 0.3333, 1.0, 0.1602], ["Ga", 0.1667, 0.1667, 0.1602], ["Ga", 0.3333, 0.5, 0.1602], ["Ga", 0.5, 0.8333, 0.1602], ["Ga", 0.5, 0.3333, 0.1602], ["Ga", 0.6667, 0.6667, 0.1602], ["Ga", 0.8333, 1.0, 0.1602], ["Ga", 0.6667, 0.1667, 0.1602], ["Ga", 0.8333, 0.5, 0.1602], ["Ga", 0.0, 0.8333, 0.1602], ["Ga", 1.0, 0.3333, 0.1602], ["N", 0.0, 0.5, 0.1734], ["N", 0.1667, 0.8333, 0.1734], ["N", 0.0, 0.0, 0.1734], ["N", 0.1667, 0.3333, 0.1734], ["N", 0.3333, 0.6667, 0.1734], ["N", 0.3333, 0.1667, 0.1734], ["N", 0.5, 0.5, 0.1734], ["N", 0.6667, 0.8333, 0.1734], ["N", 0.5, 0.0, 0.1734], ["N", 0.6667, 0.3333, 0.1734], ["N", 0.8333, 0.6667, 0.1734], ["N", 0.8333, 0.1667, 0.1734], ["Ga", 0.0, 0.5, 0.2136], ["Ga", 0.1667, 0.8333, 0.2136], ["Ga", 0.0, 0.0, 0.2136], ["Ga", 0.1667, 0.3333, 0.2136], ["Ga", 0.3333, 0.6667, 0.2136], ["Ga", 0.3333, 0.1667, 0.2136], ["Ga", 0.5, 0.5, 0.2136], ["Ga", 0.6667, 0.8333, 0.2136], ["Ga", 0.5, 0.0, 0.2136], ["Ga", 0.6667, 0.3333, 0.2136], ["Ga", 0.8333, 0.6667, 0.2136], ["Ga", 0.8333, 0.1667, 0.2136], ["N", 0.1667, 0.6667, 0.2267], ["N", 0.3333, 1.0, 0.2267], ["N", 0.1667, 0.1667, 0.2267], ["N", 0.3333, 0.5, 0.2267], ["N", 0.5, 0.8333, 0.2267], ["N", 0.5, 0.3333, 0.2267], ["N", 0.6667, 0.6667, 0.2267], ["N", 0.8333, 1.0, 0.2267], ["N", 0.6667, 0.1667, 0.2267], ["N", 0.8333, 0.5, 0.2267], ["N", 0.0, 0.8333, 0.2267], ["N", 1.0, 0.3333, 0.2267], ["H", 0.3333, 1.0, 0.2477], ["H", 0.1667, 0.1667, 0.2477], ["H", 0.3333, 0.5, 0.2477], ["H", 0.5, 0.8333, 0.2477], ["H", 0.6667, 0.6667, 0.2477], ["H", 0.6667, 0.1667, 0.2477], ["H", 0.8333, 0.5, 0.2477], ["H", 0.0, 0.8333, 0.2477], ["H", 1.0, 0.3333, 0.2477], ["N", 0.3473, 0.7357, 0.6157], ["Y", 0.142, 0.4152, 0.8272], ["Y", 0.7319, 0.9223, 0.7041], ["O", 0.7254, 0.4384, 0.9138], ["Y", 0.521, 0.4713, 0.8182], ["O", 0.749, 0.6037, 0.6664], ["O", 0.4463, 0.8343, 0.8958], ["Y", 0.1458, 0.8137, 0.8428], ["O", 0.2641, 0.0861, 0.6718], ["O", 0.8337, 0.667, 0.6147], ["Y", 0.5032, 0.6274, 0.9302], ["O", 0.9333, 0.7219, 0.7502], ["N", 0.9127, 0.303, 0.8401], ["O", 0.4309, 0.9727, 0.6562], ["Y", 0.4264, 0.114, 0.8131], ["O", 0.2155, 0.6542, 0.8384], ["O", 0.783, 0.9775, 0.6587], ["O", 0.9291, 0.1335, 0.7116], ["O", 0.6801, 0.8345, 0.9251], ["Y", 0.6023, 0.4315, 0.6955], ["Y", 0.0812, 0.3551, 0.694], ["O", 0.1108, 0.0837, 0.7543], ["N", 0.8666, 0.9445, 0.8098], ["N", 0.886, 0.8209, 0.9698], ["Y", 0.37, 0.762, 0.8011], ["O", 0.7934, 0.0126, 0.8663], ["Y", 0.7455, 0.4838, 0.7531], ["O", 0.657, 0.1818, 0.8], ["O", 0.3818, 0.2439, 0.9037], ["Y", 0.5723, 0.1776, 0.6346], ["O", 0.1456, 0.2335, 0.8501], ["Y", 0.9202, 0.1724, 0.6391], ["N", 0.5164, 0.2334, 0.7332], ["N", 0.1843, 0.9407, 0.8067], ["Y", 0.2691, 0.2485, 0.6397], ["O", 0.3215, 0.0041, 0.8599], ["Y", 0.126, 0.1097, 0.8016], ["O", 0.1826, 0.6673, 0.7737], ["O", 0.7548, 0.922, 0.7509], ["Y", 0.9652, 0.2157, 0.8767], ["O", 0.1321, 0.323, 0.6159], ["O", 0.9983, 0.3621, 0.9102], ["N", 0.8618, 0.309, 0.7487], ["Y", 0.6024, 0.554, 0.6319], ["O", 0.6129, 0.1333, 0.9135], ["Y", 0.3738, 0.3222, 0.7517], ["O", 0.064, 0.1134, 0.9093], ["Y", 0.1054, 0.068, 0.7042], ["N", 0.5725, 0.31, 0.8444], ["Y", 0.5763, 0.4185, 0.8819], ["Y", 0.7768, 0.5559, 0.9495], ["Y", 0.4188, 0.0544, 0.6985], ["O", 0.1896, 0.9078, 0.7172], ["O", 0.0449, 0.7404, 0.6592], ["O", 0.1034, 0.2115, 0.6689], ["Y", 0.1676, 0.535, 0.9353], ["O", 0.4105, 0.9513, 0.7749], ["O", 0.0186, 0.8791, 0.8665], ["Y", 0.1967, 0.0977, 0.8753], ["O", 0.3872, 0.577, 0.8168], ["O", 0.3063, 0.4852, 0.9103], ["Y", 0.4124, 0.5672, 0.7019], ["O", 0.9763, 0.5153, 0.959], ["O", 0.6556, 0.7698, 0.6174], ["N", 0.5501, 0.4947, 0.9574], ["N", 0.7979, 0.0976, 0.9587], ["N", 0.9112, 0.3387, 0.6635], ["Y", 0.5493, 0.9306, 0.9366], ["Y", 0.7552, 0.0643, 0.823], ["Y", 0.8175, 0.2881, 0.9349], ["Y", 0.8104, 0.8317, 0.8525], ["O", 0.3689, 0.1363, 0.6154], ["O", 0.4162, 0.426, 0.61], ["N", 0.7316, 0.5535, 0.7972], ["Y", 0.8733, 0.8398, 0.6455], ["O", 0.614, 0.0424, 0.7128], ["Y", 0.5196, 0.0245, 0.8728], ["O", 0.547, 0.7637, 0.6827], ["Y", 0.1749, 0.8617, 0.7628], ["O", 0.2396, 0.5489, 0.6766], ["Y", 0.4391, 0.6972, 0.8602], ["N", 0.0541, 0.0041, 0.6213], ["O", 0.6753, 0.3845, 0.6152], ["Y", 0.7745, 0.2676, 0.7023], ["N", 0.5665, 0.5244, 0.7339], ["Y", 0.4978, 0.2199, 0.9406], ["O", 0.4731, 0.0346, 0.9639], ["O", 0.8224, 0.4921, 0.7091], ["Y", 0.802, 0.7806, 0.776], ["Y", 0.7688, 0.3784, 0.8216], ["O", 0.0162, 0.524, 0.6123], ["O", 0.3042, 0.1749, 0.9619], ["Y", 0.5483, 0.8624, 0.6424], ["Y", 0.1942, 0.5365, 0.634], ["O", 0.1564, 0.3687, 0.9619], ["Y", 0.8802, 0.9686, 0.9385], ["N", 0.524, 0.9026, 0.8351], ["N", 0.366, 0.2663, 0.7966], ["Y", 0.9697, 0.7204, 0.7032], ["O", 0.4428, 0.4362, 0.6679], ["N", 0.2256, 0.4044, 0.731], ["O", 0.9184, 0.8792, 0.6932], ["N", 0.675, 0.0717, 0.6107], ["Y", 0.2215, 0.9248, 0.6402], ["Y", 0.0962, 0.4557, 0.7591], ["Y", 0.879, 0.5219, 0.6434], ["O", 0.598, 0.2488, 0.6761], ["O", 0.0828, 0.2999, 0.7892], ["O", 0.6919, 0.3364, 0.9651], ["Y", 0.2393, 0.2827, 0.9318], ["Y", 0.9317, 0.134, 0.7551], ["N", 0.3813, 0.6984, 0.9563], ["Y", 0.6019, 0.1159, 0.7557], ["N", 0.5976, 0.6188, 0.8636]]}, "definitions": "The barrier for holes is the channel's valence edge less the insulator's, and that for electrons is the insulator's conduction edge less the channel's. By our own rule, the glass's valence edge passes over one filled level for every 20 anions, which in oxides usually puts it 0.2 to 0.7 eV under the highest, and with nitrogen can put it further. Its conduction edge passes over up to as many empty levels that are spread over fewer than ten atoms.", "run_times": ["r²SCAN and HSE06 on the channel's crystal (4 atoms): 11 s on 16 vCPUs (Intel Xeon).", "melt, quench and vibrations of the glass with PET-MAD, 6 runs (99 atoms): 997 to 1,136 s each on 4 vCPUs (Intel Xeon).", "r²SCAN relaxation of the glass in the DFT code, 6 runs (99 atoms): 90 to 743 s each on 16 vCPUs (AMD EPYC).", "levels of the glass in the DFT code, once with HSE06 and twice with dielectric-dependent PBE0, 6 runs (99 atoms): 201 to 365 s each on 16 vCPUs (AMD EPYC).", "melt and quench of the insulator on the channel with PET-MAD, 10 runs (282 atoms): 809 to 3,004 s each on 16 vCPUs (AMD EPYC, Intel Xeon).", "r²SCAN relaxation of the stack in the DFT code, 10 runs (372 atoms): 436 to 1,652 s each on 16 vCPUs (AMD EPYC, Intel Xeon)."]}